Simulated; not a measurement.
{"formula": "C3H6BiN9O", "space_group": "P2_1/c", "property": "refractive index and optical absorption", "method": {"name": "r²SCAN with spin–orbit coupling, by independent particles, with the shift that would give HSE06's gap without the coupling, and without excitons, local fields or phonons", "program": "dft", "known_error": "In our tests it missed 15 measured gaps of compounds of Tl, Pb or Bi by 0.4 eV on average, mostly too low, and eight refractive indices were 4% too high."}, "notes": ["Each transition is smeared by 0.1 eV, which limits how well an onset is placed.", "Local fields would lower the index and the absorption most for light polarised perpendicular to its layers. In our tests on four layered semiconductors, that index less the one within the layers was 0.2 to 0.6 too high, so a large birefringence may be half the real one, and a small one many times too small or of the wrong sign.", "The remaining notes are on the crystal's structure and ground state.", "r²SCAN makes azides too stable beside N₂. So an azide can seem stable though the real one would release energy by giving off N₂.", "The gap in r²SCAN+rVV10 is typically 20 to 30% too narrow, by our tests.", "With spin–orbit coupling a gap in r²SCAN+rVV10 is usually too narrow, so it needn't be nearer the real one than the gap without."], "caution": "The crystal's structure or ground state is in some doubt; see the notes after the results.", "values": {"refractive_index_at_long_wavelengths": 2.05, "electronic_permittivity": 4.19, "refractive_index_at_589_nm": 2.17, "refractive_index_at_589_nm_by_polarisation": {"along b": 1.82, "at 27° from c": 2.11, "at 27° from a": 2.51}, "birefringence_at_long_wavelengths": 0.592, "birefringence_at_589_nm": 0.692, "abbe_number": 10, "onset_of_direct_absorption_at_1_per_μm_eV": 3.18, "onset_above_band_gap_eV": 0.09, "onset_of_direct_absorption_at_10_per_μm_eV": 3.35, "direct_absorption_at_589_nm_per_μm": 0, "efficiency_of_an_ideal_solar_cell_0.5_μm_thick_by_direct_absorption_percent": 2.8}, "structure": {"cell": {"a": 12.708, "b": 11.31, "c": 6.216, "beta": 90.63}, "sites": [["Bi", "4e", 0.1068, 0.1299, 0.3677], ["C", "4e", 0.3448, 0.5466, 0.8868], ["C", "4e", 0.3808, 0.5428, 0.66], ["C", "4e", 0.3943, 0.6349, 0.0354], ["O", "4e", 0.2768, 0.0204, 0.4548], ["N", "4e", 0.0019, 0.2319, 0.068], ["N", "4e", 0.0615, 0.5068, 0.181], ["N", "4e", 0.088, 0.7425, 0.8874], ["N", "4e", 0.1065, 0.4982, 0.3493], ["N", "4e", 0.1516, 0.0083, 0.0111], ["N", "4e", 0.1728, 0.7217, 0.8422], ["N", "4e", 0.209, 0.2295, 0.6627], ["N", "4e", 0.2981, 0.2098, 0.7219], ["N", "4e", 0.3824, 0.1922, 0.779], ["H", "4e", 0.3319, 0.6069, 0.572], ["H", "4e", 0.3394, 0.6588, 0.1615], ["H", "4e", 0.3673, 0.0436, 0.0875], ["H", "4e", 0.4224, 0.7123, 0.9489], ["H", "4e", 0.4624, 0.5713, 0.6469], ["H", "4e", 0.464, 0.5941, 0.1096]], "relaxed_in": "r²SCAN+rVV10", "starting_structure": "a measured one from the Crystallography Open Database"}, "ground_state": {"method": "r²SCAN+rVV10", "program": "dft", "energy_above_hull_meV_per_atom": 388, "magnetic_order": "none"}, "notes_on_the_results": {"notes": ["Every transition is moved up by 0.63 eV, which without the coupling would make the least direct gap 3.75 eV, as in HSE06. The coupling narrows r²SCAN's least direct gap by 0.58 eV, to 2.55 eV, which the shift makes 3.18 eV. It narrows r²SCAN's band gap by 0.54 eV, and the same change turns the 3.63 eV in HSE06 into 3.08 eV.", "The polarisations' onsets lie close together: their spread, from where one reaches 1 per μm to where all do, is 0.05 eV.", "Up to 10 eV, the mean ε₂, smoothed by 0.1 eV, has peaks of 4.0 at 3.8 eV, 3.8 at 4.4 eV, 4.9 at 5.6 eV and 4.7 at 6.8 eV.", "Sunlight (AM1.5G) offers 1.4 mA/cm² above the band gap of 3.08 eV, of which a film 500 nm thick on a mirror, with no reflection at its front, absorbs 1.1 by direct transitions. With only the radiative loss of a perfect absorber with that gap, a film's efficiency would be 2.8%.", "Without the coupling, by the same functional and shift, absorption would reach 1 per μm at 3.75 eV, which is 0.12 eV above its band gap of 3.63 eV; the spread between polarisations would be 0.27 eV; the index at 589 nm would be 2.10; the Abbe number would be 14.8; a film's efficiency would be 0.4%.", "The remaining notes are on the crystal's structure and ground state.", "The ground state's band edges weren't searched for again with spin–orbit coupling, so its gap with that may be too wide."]}, "run_times": {"this_property": ["r²SCAN single point, 2 runs (80 atoms): 11 s (12 k-points) and 20 s (54 k-points) on 16 vCPUs (AMD EPYC).", "r²SCAN single point with band energies, 3 runs (80 atoms, 12 k-points): from 19 s (bands at 17 k-points) to 47 s (bands at 63 k-points) on 16 vCPUs (AMD EPYC), summing to 91 s.", "HSE06 single point with band energies (80 atoms, 6 k-points, bands at 8 k-points): 49 s on 32 vCPUs (AMD EPYC).", "r²SCAN+SOC single point with band energies (80 atoms, 12 k-points, with a search for the band edges over many further k-points): 57 s on 16 vCPUs (AMD EPYC).", "r²SCAN+SOC single point with independent-particle optics (80 atoms, 16 k-points, 128-point k-mesh for the optics, 748 bands): 15 min on 16 vCPUs (AMD EPYC).", "r²SCAN single point with independent-particle optics, 2 runs (80 atoms, 374 bands): 76 s (24 k-points, 12-point k-mesh for the optics, k·p interpolation between the k-points) and 1.9 min (16 k-points, 128-point k-mesh for the optics) on 16 vCPUs (AMD EPYC).", "Together these used 6.1 vCPU-hours."]}}